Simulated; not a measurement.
{"formula": "VCo3", "space_group": "Pm-3m", "property": "plasma frequency and Fermi velocity", "method": {"name": "r²SCAN", "program": "The DFT code and BoltzTraP2 26.3.1", "known_error": "In our tests on 28 metals, its plasma frequencies missed the measured ones by 13% in the median and were mostly too high, most of all in the magnets Fe and FeSn, at 1.7 and 2.6 times the measured."}, "notes": ["BoltzTraP2 interpolated the bands from 168 irreducible k-points. The sums over the Fermi surface are at 300 K, without spin–orbit coupling. The plasma frequency is Drude's, unscreened. All electrons are taken to have one mean free path λ, which isn't calculated. Correlations that make electrons heavier are left out.", "These are the figures of the magnetic order that is given, and can change much with that order.", "The remaining notes are on the crystal's structure and ground state.", "r²SCAN puts the magnetic metals Cr, Fe and Co too low in energy beside many of their compounds, so one that has been made can seem unstable, most of all where that element is among its competing phases.", "r²SCAN can give a metal moments that are too large, or that the real one lacks, and can choose the wrong order."], "caution": "The crystal's structure or ground state is in some doubt; see the notes after the results.", "values": {"plasma_frequency_eV": 4.15, "rms_fermi_velocity_1e5_m_per_s": 3.32, "resistivity_times_mean_free_path_1e-16_ohm_m2": 10.9, "spin_polarisation_of_current_percent": -53}, "structure": {"cell": {"a": 3.512}, "sites": [["V", "1a", 0, 0, 0], ["Co", "3c", 0, 0.5, 0.5]], "relaxed_in": "r²SCAN", "starting_structure": "a calculated one from the Open Quantum Materials Database"}, "ground_state": {"method": "r²SCAN", "program": "dft", "energy_above_hull_meV_per_atom": 42, "magnetic_order": "ferrimagnetic"}, "notes_on_the_results": {"notes": ["The mean plasma frequency is 2.02 eV for the majority spin and 3.63 eV for the minority spin, which add in squares. In these sums the two spins have 0.03 and 0.62 states per eV and atom, with root-mean-square velocities of 8.22 and 2.95 × 10⁵ m/s. With one relaxation time, the current's spin polarisation is 53%, in favour of the minority spin.", "The remaining notes are on the crystal's structure and ground state.", "Another structure of this formula, one from the Materials Project in space group P6_3/mmc, lies 7 meV per atom below the crystal."]}, "run_times": {"this_property": ["r²SCAN single point with band energies, 3 runs (4 atoms, 5,324 k-points, spin-polarised): from 22 s (bands at 84 k-points) to 38 s (bands at 320 k-points) on 4 vCPUs (AMD EPYC), summing to 84 s.", "BoltzTraP2, band interpolation and Boltzmann transport, 2 runs (4 atoms, 14 bands): 16 s (84 irreducible k-points) and 17 s (168 irreducible k-points) on 4 vCPUs (AMD EPYC).", "Together these used 7.8 vCPU-minutes."]}}